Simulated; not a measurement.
{"fragment": "CHOH", "formula": "CH2O", "face": "CoSi₂(110)", "about": "Part of a network of reactions for the thermal atomic layer deposition of CoSi2 on itself. The slab was cut from the crystal at rev-vdW-DF2's lattice (a = 5.349 Å), and is 7.6 Å thick, with its lowest 60% of atoms held and Co and Si outermost. In rev-vdW-DF2 its surface energy is 16% above that of the lowest face that was tried, (111), at chemical potentials midway between those of the film's equilibria with its two neighbouring solids. In rev-vdW-DF2's tests of this slab with Cl, CO and an adatom, a finer k-mesh than the energies' moved an energy of adsorption by up to 0.03 eV (1.8%), a wider cell (where the site was the same) by 0.02 eV (1.3%), and more held layers by 0.03 eV (1.8%), where the percentages are of those energies' mean size.", "method": "Plane-wave PAW DFT. rev-vdW-DF2 made the structures and vibrations, from starts that learned potentials proposed, and r²SCAN+rVV10, optB88-vdW and RPBE are single points on those structures. optB88-vdW is close kin to rev-vdW-DF2, so their agreement shows little, and RPBE has no dispersion, so it binds large fragments too weakly. A star marks what is adsorbed. Each fragment is alone in its cell on a clean face, where a film that grows is crowded and rough. Energies are electronic, with no zero-point energy unless they say so. The slab is Co30Si60, with its lowest 54 atoms held, in a cell of 1.21 nm² by 22.5 Å, with a dipole correction. Its k-mesh is 2×2 shifted for structures and 3×3 shifted for energies, which are extrapolated from a Gaussian smearing of 0.2 eV. Each energy had a search for lower electronic states. rev-vdW-DF2's also tested for a magnet, and the other methods have spin only where it found one. Free molecules and solids were relaxed in rev-vdW-DF2 too, in cells and meshes of their own, and each method has one cutoff for them and the slab. Atoms count as bonded within 1.22 times the sum of their covalent radii plus 0.1 Å, and hollows of different stacking aren't told apart. Wavenumbers are with the slab held still, so by the reduced mass the stretch of a bond to one of its atoms is too low, by up to about half where that atom is much the lighter.", "search": "The learned potential PET-MAD relaxed 40 starts, which were made by docking it at random sites. It then tried 16 changes to the lowest. Another learned potential relaxed 96 more starts. DFT relaxed 5 of the proposed structures.", "known_errors": ["Against 9 binding energies of H, O and small molecules on Ru, Rh and Ir, derived from measurements, the mean absolute error was 0.33 eV (29% of the mean size) in rev-vdW-DF2, 0.49 (43%) in r²SCAN+rVV10, 0.33 (29%) in optB88-vdW and 0.29 (25%) in RPBE. In rev-vdW-DF2, all of them were too strong. RPBE's error is mostly that of NH₃ and two alkanes, which it binds too weakly or not at all. In rev-vdW-DF2, 7 differences between them of over 0.2 eV (0.61 on average) were 25% off, and 100% had the right sign. So rev-vdW-DF2 missed our pass mark (0.2 eV and 25%, with differences under 50% off and 85% right in sign). Trends between faces are barely tested. No measured case had a halogen, a precursor or a large ligand, or was on Mo or a compound.", "A random 75 early fragments were searched again, about three times as hard and from another seed. In rev-vdW-DF2 that found a state over 0.1 eV lower (3% of a mean formation energy) in 6 of them, by at most 0.8 eV. The larger ones among them had had about 50 to 65 starts on PET-MAD, where later ones have 112."], "formation_energy_eV": {"reaction": "CH4(g) + H2O(g) → CHOH* + 2 H2(g)", "rev-vdW-DF2": 1.35, "r²SCAN+rVV10": 1.43, "optB88-vdW": 1.31, "RPBE": 1.93, "range": "0.62 eV, 41% of their mean size (0.12 eV without RPBE)", "signs": "agree"}, "in_rev-vdW-DF2": {"bonded": "C to 2 Si", "bonds_to_the_slab_Å": {"C1–Si(s)": [1.97, 1.97]}, "own_bonds_Å": {"C1–H2": 1.1, "C1–O3": 1.39, "O3–H4": 0.98}, "bader_charge_e": -1.04, "bader_charges_e": {"C1": -0.58, "H2": 0.06, "O3": -1.04, "H4": 0.53}, "work_function_eV": {"clean": 5.09, "with_it": 5.2}, "largest_move_of_a_slab_atom_Å": 0.08, "wavenumbers_cm-1": "88 144 284 339 449 460 860 1020 1160 1346 2969 3471", "poses_and_their_eV_above_it_on_the_structures_mesh": [["C to 2 Si", 0.0], ["C to 1 Co and 1 Si", 0.04], ["C to 2 Si", 0.16], ["C to 1 Co and 1 Si", 0.19], ["C to 1 Co and 1 Si; O to 1 Si", 0.3]], "structure_Å": "C1 0.00 0.00 1.41; H2 0.33 -0.92 1.92; O3 -0.33 0.94 2.38; H4 -0.63 1.76 1.94; Si(s) -1.29 -0.45 -0.01; Si(s) 1.29 0.46 -0.01"}, "run_times": ["a search for a fragment's poses with the learned potential PET-MAD (94 atoms): 421 s on 16 vCPUs (Intel Xeon).", "relaxations with a learned potential, and not DFT (94 atoms): 13 s on one shared H100.", "rev-vdW-DF2 relaxation of a slab, 6 runs (90 to 94 atoms): 25 to 465 s each on 16 vCPUs (AMD EPYC, Intel Xeon).", "rev-vdW-DF2 single point on a slab, with a search for lower electronic states, 4 runs (90 to 94 atoms): 28 to 369 s each on 16 vCPUs (AMD EPYC).", "r²SCAN+rVV10 single point on a slab, with a search for lower electronic states, 2 runs (90 to 94 atoms): 132 to 234 s each on 16 vCPUs (AMD EPYC, Intel Xeon).", "optB88-vdW single point on a slab, with a search for lower electronic states, 2 runs (90 to 94 atoms): 46 to 244 s each on 16 vCPUs (Intel Xeon).", "RPBE single point on a slab, with a search for lower electronic states, 2 runs (90 to 94 atoms): 42 to 50 s each on 16 vCPUs (AMD EPYC, Intel Xeon).", "rev-vdW-DF2 force constants of an adsorbate by finite differences in the DFT code (94 atoms): 578 s on 16 vCPUs (Intel Xeon)."]}